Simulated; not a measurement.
{"formula": "Li7PaO6", "space_group": "P1", "property": "band gap", "method": {"name": "HSE06, without phonons or spin–orbit coupling, but for the values that name the coupling", "program": "dft", "known_error": "In our three tests on gaps that end in an empty f level, HSE06 without spin–orbit coupling lay 0 to 1.1 eV above the measured optical gap."}, "notes": ["HSE06's band edges were sought on its k-mesh, at points where the ground state's bands lie at or near their edges, and where its own levels pointed to a narrower gap. So a place that symmetry doesn't fix is usually taken from those bands, and is only rough.", "The change that spin–orbit coupling makes to the gap is from HSE06 made self-consistent with it.", "Coordinates of k are in the reciprocal axes of the conventional cell.", "The remaining notes are on the crystal's structure and ground state.", "Few compounds of Pa have been made, so a missing competing phase is likelier than usual."], "structure": {"cell": {"a": 5.546, "b": 5.543, "c": 6.101, "alpha": 63.18, "beta": 64.95, "gamma": 61.46}, "sites": [["Li", "1a", 0, 0, 0], ["Li", "1a", 0.0185, 0.7404, 0.7814], ["Li", "1a", 0.1332, 0.467, 0.4865], ["Li", "1a", 0.3119, 0.3433, 0.0218], ["Li", "1a", 0.433, 0.0745, 0.7675], ["Li", "1a", 0.6393, 0.5787, 0.0085], ["Li", "1a", 0.8948, 0.1554, 0.3656], ["Pa", "1a", 0.5312, 0.8156, 0.4059], ["O", "1a", 0.1505, 0.0613, 0.6371], ["O", "1a", 0.2922, 0.9427, 0.1355], ["O", "1a", 0.3782, 0.4638, 0.6552], ["O", "1a", 0.6222, 0.2108, 0.1731], ["O", "1a", 0.761, 0.7716, 0.6452], ["O", "1a", 0.921, 0.5901, 0.1557]], "relaxed_in": "r²SCAN", "starting_structure": "a guess, made by putting other elements into another crystal's structure, and relaxing or resizing it with learned potentials"}, "values": {"band_gap_eV": 5.53, "gap_type": "indirect", "valence_top_at": "zone-boundary point k = (0, 0.5, 0)", "conduction_bottom_at": "near k = (0.61, 0.34, 0.42)", "least_direct_gap_eV": 5.57, "least_direct_gap_at": "zone-boundary point k = (0, 0.5, 0)", "band_gap_with_spin_orbit_eV": 5.34, "least_direct_gap_with_spin_orbit_eV": 5.38}, "ground_state": {"method": "r²SCAN", "program": "dft", "energy_above_hull_meV_per_atom": 0, "band_gap_eV": 3.91, "band_gap_with_spin_orbit_eV": 3.72, "magnetic_order": "none"}, "run_times": {"this_property": ["HSE06 single point with band energies, 2 runs (14 atoms): 30 s (3×3×3 k-mesh, bands at 4 k-points) and 58 s (48 k-points, bands at 6 k-points) on 16 vCPUs (AMD EPYC).", "HSE06+SOC single point with band energies (14 atoms, 3×3×3 k-mesh, bands at 4 k-points): 2.2 min on 16 vCPUs (AMD EPYC).", "Together these used 59 vCPU-minutes."]}}